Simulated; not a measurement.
{"formula": "Sc2RuCu", "space_group": "P4/mmm", "property": "Mössbauer parameters", "of": {"nucleus": "99Ru"}, "method": {"name": "r²SCAN", "program": "dft", "known_error": "In our tests its isomer shifts missed 11 measured ones by 0.06 mm/s on average, of a range of 1.9."}, "notes": ["The parameters are for atoms at rest. Velocities are for the γ ray of 89.4 keV. The coupling is eQVzz, for the excited level's tabulated quadrupole moment Q of +231 mb (Stone, IAEA, INDC(NDS)-0833, 2021).", "The isomer shift is against Ru metal, from the density at the nucleus by a straight line that is fitted to the measured shifts of 11 sites. Four of those are complex ions, which we calculated in salts of our own choice. We haven't compared this nucleus's calculated couplings with measured ones."], "caution": "The crystal's structure or ground state is in some doubt; see the notes after the results.", "structure": {"cell": {"a": 3.227, "c": 6.42}, "sites": [["Sc", "2g", 0, 0, 0.2395], ["Ru", "1c", 0.5, 0.5, 0], ["Cu", "1d", 0.5, 0.5, 0.5]], "relaxed_in": "r²SCAN", "starting_structure": "a calculated one from the Open Quantum Materials Database"}, "values": {"sites": {"Ru": {"isomer_shift_mm_per_s": -0.02, "quadrupole_coupling_mm_per_s": 0.48, "Vzz_1e21_V_per_m2": 6.15, "asymmetry": 0, "Vzz_axis": "along c"}}}, "ground_state": {"method": "r²SCAN", "program": "dft", "energy_above_hull_meV_per_atom": 0, "magnetic_order": "none"}, "notes_on_the_results": {"notes": ["By Löwdin's projections, Ru's d orbitals hold 7.60 electrons, and dxy + dx²−y² − (dxz + dyz)/2 − dz² is −0.07, with z along the axis of Vzz. These counts move charge from anions to cations, so they compare only between sites with like neighbours, and to about 0.03 electron. A positive imbalance makes Vzz more positive, but uneven p orbitals, which aren't counted, often outweigh it.", "The remaining notes are on the crystal's structure and ground state.", "Learned potentials relaxed some other structures of this formula and put them higher, and DFT didn't calculate them, so one may still be lower."]}, "run_times": {"this_property": ["r²SCAN single point with electric field gradients (4 atoms, 15,000 k-points): 18 s on 16 vCPUs (AMD EPYC).", "r²SCAN single point with electric field gradients (4 atoms, 5,832 k-points): 25 s on 4 vCPUs (AMD EPYC).", "r²SCAN single point (4 atoms, 3,150 k-points): 18 s on 4 vCPUs (AMD EPYC).", "Together these used 7.7 vCPU-minutes."]}}